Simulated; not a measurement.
{"formula": "Tl6PuBr8", "space_group": "P-31m", "property": "orbital make-up of the electronic states", "method": {"name": "r²SCAN+U (U = 1 eV on Pu), with Löwdin's projections of the states", "program": "dft", "known_error": "We haven't tested it with a U on an f shell, and without a U another choice of orbitals often changes a share by 10 to 60% of itself, and typically moves a centre by 0.1 eV, or by 0.3 for an early metal's d and 0.7 for a metal's p."}, "notes": ["The DFT code projects the states on free atoms' orbitals, made orthogonal by Löwdin's method, and our own script averages over energy, so counts and shares are approximate.", "A shell's centre is the mean energy of the middle 80% of its filled states, over all its element's atoms, and its marks are the means around their 10% and 90% points. Its count includes its share of the bonds, so a formally empty shell has one too.", "Energies are from the valence-band top, and states are counted down to −12 eV, or −17 for Tl 6s, Tl 6p, Pu 6d and Br 4p. A shell may have gaps between its marks, so its centre is a mean and needn't be a level. Weight in a distant band can pull a mark far out, and the centre too.", "The U lowers the filled states of the shell that it acts on and raises the empty ones, so these figures depend on its size.", "In reality the 5f states of Pu are much changed by spin–orbit coupling and by correlation, which are left out, so their figures are only a rough guide.", "The shares of the highest filled and the lowest empty state are means over any states that are degenerate with them. Those within 0.3 eV can differ, since a flatter band nearby can outweigh that state.", "The rest of the states lies in shells that aren't named, such as most elements' outer s, or in no orbital, as between the atoms. Most metals' empty p shells aren't projected on, so their neighbours' counts and shares take in part of that weight.", "The d shell of Pu is wide enough to take in part of the neighbours' states, so its weight in the filled states can be too high.", "These states are calculated without spin–orbit coupling, which would split Br 4p and Tl 6p, and could mix or swap the make-up of the band edges.", "The remaining notes are on the crystal's structure and ground state.", "With spin–orbit coupling a gap in r²SCAN+U is usually too narrow, so it needn't be nearer the real one than the gap without.", "r²SCAN+U can choose the wrong magnetic order, or give one to a crystal that really has none."], "caution": "The crystal's structure or ground state is in some doubt; see the notes after the results.", "values": {"filled_shells": {"Tl 6s": {"electrons_per_atom": 1.9, "centre_eV": -6.52, "lower_mark_eV": -7.7, "upper_mark_eV": -3.5}, "Tl 6p": {"electrons_per_atom": 0.8, "centre_eV": null, "lower_mark_eV": null, "upper_mark_eV": -3.6}, "Pu 6d": {"electrons_per_atom": 1.5, "centre_eV": null, "lower_mark_eV": null, "upper_mark_eV": -4.1}, "Pu 5f": {"electrons_per_atom": 5.9, "centre_eV": -0.4, "lower_mark_eV": -1.1, "upper_mark_eV": 0.0}, "Br 4p": {"electrons_per_atom": 5.3, "centre_eV": -4.37, "lower_mark_eV": -5.9, "upper_mark_eV": -3.4}}, "shares_within_0.3_eV_of_the_valence_band_top_percent": {"Pu 5f": 93, "Tl 6p": 4, "Br 4p": 2, "the rest": 1}, "shares_within_0.3_eV_of_the_conduction_band_bottom_percent": {"Tl 6p": 74, "Pu 6d": 7, "Br 4p": 6, "Tl 6s": 2, "Pu 5f": 1, "the rest": 9}, "shares_of_the_highest_filled_state_percent": {"Pu 5f": 94, "Br 4p": 4, "Tl 6p": 1, "the rest": 1}, "shares_of_the_lowest_empty_state_percent": {"Tl 6p": 70, "Pu 6d": 18, "Br 4p": 2, "Tl 6s": 2, "the rest": 8}, "other_spins_edge_below_the_valence_band_top_eV": 3.11, "other_spins_edge_above_the_conduction_band_bottom_eV": 0.11, "top_and_bottom_have_opposite_spins": false}, "structure": {"cell": {"a": 9.889, "c": 6.389}, "sites": [["Tl", "6k", 0.3839, 0, 0.2335], ["Pu", "1a", 0, 0, 0], ["Br", "2c", "1/3", "2/3", 0], ["Br", "6k", 0.257, 0, 0.7516]], "relaxed_in": "r²SCAN+U (U = 1 eV on Pu)", "starting_structure": "a calculated one from the Alexandria database"}, "ground_state": {"method": "r²SCAN+U", "program": "dft", "energy_above_hull_meV_per_atom": 71, "magnetic_order": "ferromagnetic", "kind_of_order_is_decided_in_this_method": false}, "notes_on_the_results": {"notes": ["Part of Tl 6p lies far down, among the s bands, which pull its lower mark down to −16.1 eV, and can pull its centre too, which comes out at −6.10 eV, so neither is given as a value.", "Part of Pu 6d lies far down, among the s bands, which pull its lower mark down to −16.8 eV, and can pull its centre too, which comes out at −7.60 eV, so neither is given as a value.", "The remaining notes are on the crystal's structure and ground state.", "The ground state's moments on plutonium are the spins alone, without the orbital moments that spin–orbit coupling brings. The real moments on plutonium, and their order, may be quite different, or they may vanish.", "The magnetic order is undecided, since the lowest states are too close to rank with confidence.", "The gap depends on the order: in r²SCAN+U and on the same k-points, another state, with opposed spins and no net moment, has a gap that is 0.05 eV wider.", "The electrons with a U may settle in several states, and this is the lowest that a search found in this cell."]}, "run_times": {"this_property": ["r²SCAN+U single point with density of states (15 atoms, 80 k-points, 441-point k-mesh for the density of states, spin-polarised): 69 s on 16 vCPUs (Intel Xeon)."]}}